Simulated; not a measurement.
{"formula": "MgGa2S4", "space_group": "I-42m", "property": "Bader charges", "method": {"name": "r²SCAN, with Bader's analysis of the density", "program": "our DFT code", "known_error": "In our tests on over 100 crystals, our DFT code's and VASP's mean charges of an element differed by 0.01 e in the median, and by about 0.3 e at most, in perchlorates, where our DFT code's match a calculation with all the electrons."}, "notes": ["A Bader charge is not an oxidation state: in a salt it's usually smaller, and in an alloy it also counts how the atoms share the space.", "Our own script averages the atoms' charges, and gives any maximum of the density on a bond between two like atoms of a non-metal or metalloid to those atoms.", "The remaining notes are on the crystal's structure and ground state.", "The gap in r²SCAN is typically 20 to 30% too narrow, by our tests."], "values": {"mean_charges_e": {"Mg": 1.68, "Ga": 1.33, "S": -1.08}, "mean_basin_volumes_Å3": {"Mg": 6.4, "Ga": 12.5, "S": 30.6}}, "structure": {"cell": {"a": 5.195, "c": 11.398}, "sites": [["Mg", "2a", 0, 0, 0], ["Ga", "4d", 0, 0.5, 0.25], ["S", "8i", 0.2357, 0.2357, 0.3702]], "relaxed_in": "r²SCAN", "starting_structure": "a calculated one from the Alexandria database"}, "ground_state": {"method": "r²SCAN", "program": "our DFT code", "energy_above_hull_meV_per_atom": 23, "magnetic_order": "none"}, "notes_on_the_results": {"notes": ["The remaining notes are on the crystal's structure and ground state.", "The crystal lies 23 meV per atom above another structure of this formula, one from the Materials Project in space group C2/c."]}, "run_times": {"this_property": ["Our DFT code, r²SCAN single point with Bader charges (7 atoms, 245 k-points): 8 s on 4 vCPUs (AMD EPYC)."]}}